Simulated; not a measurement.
{"formula": "Bi2O2Se", "space_group": "I4/mmm", "property": "an insulator's onset of absorption, refractive index and limiting solar efficiency", "method": {"name": "an absorption spectrum, starting from the crystal as relaxed in r²SCAN", "program": "dft", "settings": {"gap": "own", "wavelength": 589, "thickness": 500}, "run_in": "r²SCAN", "by_quantity": ["optical gap: r²SCAN with independent particles and r²SCAN's gap, where absorption reaches 1 per μm; by direct transitions alone, 0.98 eV above the indirect gap", "birefringence: r²SCAN with independent particles and r²SCAN's gap, at long wavelengths; in size", "electronic permittivity: r²SCAN with independent particles and r²SCAN's gap; a mean over directions", "refractive index: r²SCAN with independent particles and r²SCAN's gap, at long wavelengths; a mean over directions"], "in_general": "Direct transitions are summed as independent particles, usually on r²SCAN's bands, and all are moved by one shift, to the chosen method's least direct gap. Excitons, local fields, phonons and spin–orbit coupling are left out. Abbe numbers are typically a quarter too high, and absorption near the edge is often only half the measured. The DFT code gives the shifted dielectric function and the gap's transitions, from few k-points, since it interpolates by k·p theory. Our own scripts work out the absorption, indices, Kane energy and a film's limiting efficiency under NREL's ASTM G173 spectrum."}, "structure": {"cell": {"a": 3.893, "c": 12.287}, "sites": [["Bi", "4e", 0, 0, 0.3524], ["O", "4d", 0, 0.5, 0.25], ["Se", "2a", 0, 0, 0]], "relaxed_in": "r²SCAN", "starting_structure": "a calculated one from the Materials Project"}, "values": {"photon_energy_at_which_absorption_reaches_1_per_μm_in_eV": "1.82 (by direct transitions alone, 0.98 eV above the indirect gap)", "height_of_the_onset_of_absorption_above_the_band_gap_in_eV": 0.98, "Kane_energy_of_the_transition_across_the_least_direct_gap_in_eV": 5.81, "spread_of_the_onset_of_absorption_between_polarisations_in_eV": 0.24, "absorption_coefficient_at_589_nm_in_per_μm": 12.9, "limiting_solar_efficiency_of_a_film_500_nm_thick_in_%": 9.2, "refractive_index_at_589_nm": 4.21, "refractive_index_at_589_nm_if_that_lies_below_the_direct_gap": null, "long-wave_refractive_index_by_independent_particles": 3.3, "electronic_permittivity_by_independent_particles": 10.9, "birefringence_at_589_nm": 0.941, "birefringence_at_589_nm_if_that_lies_below_the_direct_gap": null, "long-wave_birefringence_by_independent_particles": 0.362, "Abbe_number": null}, "notes_on_the_results": {"notes": ["Optical spectrum by independent particles, in the DFT code with r²SCAN, without excitons, local fields, phonons or spin–orbit coupling. The least direct gap is the same as in r²SCAN, 1.79 eV. The band gap in r²SCAN is 0.84 eV, and without phonons nothing is absorbed between the two.", "The transition across r²SCAN's least direct gap, at Γ, is allowed: its Kane energy 2|p|²/m is 5.81 eV, as a mean over polarisations (8.7 across c and 0.00 along c). That is summed over the 2 transitions within about 0.03 eV of the lowest.", "Averaged over polarisations, absorption reaches 1 per μm (10⁴ cm⁻¹) at 1.82 eV, which is 0.98 eV above the band gap of 0.84 eV, and 10 per μm at 2.05 eV. At 589 nm (2.10 eV) it is 13 per μm.", "Some polarisation reaches 1 per μm at 1.80 eV, and at 2.04 eV all of them do, a spread of 0.24 eV. By axis, it is first reached at 1.80 eV across c and 2.04 eV along c.", "Up to 9 eV, the mean ε₂ has peaks of 16 at 3.5 eV, 16 at 4.8 eV and 4.8 at 8.3 eV.", "With the ions held, the mean permittivity is 10.90 in the static limit, for a long-wave index of 3.30 and a birefringence of 0.362. At 589 nm the mean refractive index is 4.21 (4.51 across c and 3.56 along c), with a birefringence of 0.941. That photon's energy lies above the direct gap, so the index there is the real part of a complex one, and can change fast with the wavelength. The mean index doesn't rise from 656 nm to 486, where it is 4.03 and 4.02, so it has no Abbe number.", "Sunlight (AM1.5G) offers 52.6 mA/cm² above the band gap of 0.84 eV, of which a film 500 nm thick on a mirror, with no reflection at its front, absorbs 19.0 by direct transitions. With only the radiative loss of a perfect absorber with that gap, the film's efficiency would be 9.2%.", "With Bi, spin–orbit coupling could lower the edge by anything from almost nothing to about 1.2 eV, depending on which states form it, and any change that the coupling has been found to make in this crystal's gap is a guide to how much. If p, d or f levels of Bi form a band edge, spin–orbit coupling mixes them, which can shrink the spread between polarisations."]}, "run_times": {"this_calculation": ["r²SCAN single point with independent-particle optics, 2 runs (5 atoms, 400 k-points): 10 s (1 k-point for the optics, 9 empty bands) and 3.4 min (19 empty bands) on 4 vCPUs (Intel Xeon)."]}}